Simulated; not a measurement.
{"formula": "TiV6Mo5", "space_group": "Cmmm", "property": "electric field gradients and quadrupole couplings", "method": {"name": "r²SCAN", "program": "dft", "known_error": "In our tests on 74 crystals, none a known magnet or with a U, 83 quadrupole couplings lay typically 10% from the measured ones, but small ones can be far off, and in four salts with nearly degenerate d orbitals Fe's Mössbauer splittings were mostly 1.6 to 3 times too large."}, "notes": ["The gradients are for atoms at rest. Vzz is the tensor's principal value of largest size. A coupling is the size of eQVzz/h, for the isotope's tabulated quadrupole moment Q (Stone, IAEA, INDC(NDS)-0833, 2021). A site's number counts its element's sites in the structure's order.", "The gradients are those of the magnetic state, whose order, uneven filling of the orbitals or slight distortion can give a site a gradient or an asymmetry that the structure's symmetry forbids. Where it makes a site's atoms differ, the largest is given. An NQR line leaves out the hyperfine field of that order, which would split it."], "caution": "Some of these results are doubtful; see the notes after them.", "values": {"sites": {"Ti": {"Vzz_1e21_V_per_m2": -0.47, "asymmetry": 0.06, "isotope": "49Ti", "quadrupole_coupling_size_MHz": 2.79, "highest_NQR_line_MHz": 0.597}, "V1": {"Vzz_1e21_V_per_m2": 1.37, "asymmetry": 0.62, "Vzz_axis": "along a", "isotope": "51V", "quadrupole_coupling_size_MHz": 1.73, "highest_NQR_line_MHz": 0.355}, "V2": {"Vzz_1e21_V_per_m2": -0.63, "asymmetry": 0.86, "Vzz_axis": "along a", "isotope": "51V", "quadrupole_coupling_size_MHz": 0.793, "highest_NQR_line_MHz": 0.157}, "Mo1": {"Vzz_1e21_V_per_m2": null}, "Mo2": {"Vzz_1e21_V_per_m2": null}, "Mo3": {"Vzz_1e21_V_per_m2": null}}}, "structure": {"cell": {"a": 4.329, "b": 13.03, "c": 6.132}, "sites": [["Ti", "2a", 0, 0, 0], ["V", "4l", 0, 0.5, 0.2561], ["V", "8n", 0, 0.1692, 0.2526], ["Mo", "2d", 0, 0, 0.5], ["Mo", "4i", 0, 0.3358, 0], ["Mo", "4j", 0, 0.3331, 0.5]], "relaxed_in": "r²SCAN", "starting_structure": "a calculated one from the Alexandria database"}, "ground_state": {"method": "r²SCAN", "program": "dft", "energy_above_hull_meV_per_atom": 24, "magnetic_order": "ferromagnetic", "kind_of_order_is_decided_in_this_method": false}, "notes_on_the_results": {"notes": ["In 10²¹ V/m², Vzz comes out as −0.18 (asymmetry 0.37) at Mo1, +0.08 (asymmetry 0.93) at Mo2 and −0.63 (asymmetry 0.95) at Mo3. That isn't given as a value, since it changes much with the k-points.", "By Löwdin's projections, V1's d orbitals hold 3.95 electrons, and dxy + dx²−y² − (dxz + dyz)/2 − dz² is 0.00, with z along the axis of Vzz; V2's d orbitals hold 3.93 electrons, and dxy + dx²−y² − (dxz + dyz)/2 − dz² is 0.00, with z along the axis of Vzz. These counts move charge from anions to cations, so they compare only between sites with like neighbours, and to about 0.03 electron. A positive imbalance makes Vzz more positive, but uneven p orbitals, which aren't counted, often outweigh it.", "At Ti, a coarser mesh of k-points may change the gradient by up to a quarter, or by 0.04 × 10²¹ V/m² where it is small.", "Where the asymmetry is near 1, Vzz's sign and axis say little.", "The remaining notes are on the crystal's structure and ground state.", "The magnetic order is undecided, since the lowest states are too close to rank with confidence. DFT often gives a metal weak moments that the real one lacks, so this one's may not be real."]}, "run_times": {"this_property": ["r²SCAN single point with electric field gradients, 2 runs (12 atoms, spin-polarised): 27 s (540 k-points) and 63 s (1,050 k-points) on 16 vCPUs (AMD EPYC).", "r²SCAN single point (12 atoms, 540 k-points, spin-polarised): 49 s on 16 vCPUs (AMD EPYC).", "Together these used 37 vCPU-minutes."]}}